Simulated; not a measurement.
{"formula": "RuSb2", "space_group": "Pnnm", "property": "the elastic constants, and the bulk, shear and Young's moduli, in HSE06", "method": {"name": "small strains in HSE06, starting from the crystal as relaxed in HSE06", "program": "dft", "run_in": "HSE06", "as_run": ["The DFT code strained the relaxed crystal in HSE06. Its stresses aren't corrected for its coarse k-mesh, since r²SCAN may not hold this insulator's state."], "in_general": "The crystal is relaxed in HSE06, with D3 dispersion if its ground state is in HSE06+D3 or has layers, chains or molecules, and strained slightly along each independent direction, in its magnetic order. Each cell's atoms are relaxed on a coarse k-mesh, and r²SCAN's change of stress on a fine one corrects for that, except in magnetic, correlated or nearly gapless insulators. The moduli are Hill's means at 0 K. The DFT code relaxes the crystal and each strained cell's atoms, and gives the stresses. Our own scripts combine them and fit the constants."}, "notes": ["The DFT code strained the relaxed crystal in HSE06. Its stresses aren't corrected for its coarse k-mesh, since r²SCAN may not hold this insulator's state."], "values": {"bulk_modulus_in_HSE06_in_GPa": 136, "shear_modulus_in_HSE06_in_GPa": 95, "Young's_modulus_in_HSE06_in_GPa": 231}, "structure": {"cell": {"a": 5.941, "b": 6.677, "c": 3.178}, "sites": [["Ru", "2a", 0, 0, 0], ["Sb", "4g", 0.1819, 0.3588, 0]], "relaxed_in": "HSE06", "starting_structure": "a measured one from the Crystallography Open Database"}, "notes_on_the_results": {"notes": ["Elastic constants in GPa (atoms relaxed under strains of about 1%, x along a and y in the plane of a and b): C₁₁ = 270, C₁₂ = 94.9, C₁₃ = 81.1, C₂₂ = 314, C₂₃ = 34.2, C₃₃ = 232, C₄₄ = 56.9, C₅₅ = 110, C₆₆ = 131.", "A polycrystal, by Hill's mean: bulk modulus 136 GPa, shear modulus 95.2 GPa, Young's modulus 231 GPa, Poisson's ratio 0.22."]}, "run_times": {"this_calculation": ["HSE06 relaxation in a fixed cell for the elastic constants, 7 runs (6 atoms, 72 k-points): from 80 s (4 steps) to 5.3 min (5 steps) on 16 vCPUs, summing to 23 min."]}}